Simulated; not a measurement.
{"material": "amorphous SiO₂/largely crystalline HfO₂ with an oxide layer of 50% Mg and 50% Sc, at 10.9×10¹⁴ cations/cm²", "family": "thinner and thicker dipole layers between amorphous silica and largely crystalline hafnia", "design": {"dopant": "Sc", "codopant": "Mg", "share": 50, "cations": 12}, "added_cations_1e14_per_cm2": {"Mg": 5.44, "Sc": 5.44}, "method": "Learned potentials made this structure. NEP89 quenched the two films, and PET-MAD relaxed them, and then, with every mass set to 25 u, melted the middle of the stack at 5000 K, held it at 3200 K for 4.5 ps, cooled it to 1400 K in 9 ps and then to 100 K, and relaxed it. r²SCAN at 500 eV (PAW, Γ point, dipole correction) then relaxed it for up to 12 steps, towards 0.12 eV/Å. Atoms tagged 0 stayed where the potentials put them, and those tagged 2 moved as one body. The undoped stacks' and crystalline oxides' values were calculated beforehand in the DFT code, with the same PAW files. A threshold shift is the vacuum step of a blank, which is the same stack with a layer of HfO₂, less this stack's. The blank's layer has as many cations as this one. What HSE06 adds to the blank is taken from a blank with eight. No cell was tested for whether bonds still join the silica to the hafnia.", "check_against_measurements": "At this dose the method failed its check. With La, Al and Y, mean shifts from the blank were 0.37 V off, where predicting no shift gives 0.29, though the three came out in the measured order. From the stack with no layer, which wasn't the check's zero, they were 0.20 V off. The measured values were interpolated or scaled from other doses, and the other elements and quantities are unchecked at this one. Measured with Mg alone, in other stacks: −0.2 V (Ritzenthaler et al., ICICDT 2015) and −0.5 V (Sato et al., VLSI Symposium 2008), both at unknown doses. Measured with Sc alone, in other stacks: −0.05 V for a whole film of its oxide, with fixed charge taken out (Adachi et al., ECS Transactions 11(4), 157, 2007).", "limits": "There is no silicon channel, gate metal or fixed charge, and the layer was put at the interface by hand. The potentials have no explicit long-range electrostatics. PET-MAD's energies favour large dipoles more than r²SCAN's do, so it probably exaggerates differences between layers. The slab's free faces can set its gap. The melt's height is fixed by an assumed volume for each oxide, which the added thickness mostly repeats.", "note": "This is one small glass. Its step scatters from glass to glass by 0.6 to 1.2 V, depending on the layer, so only the mean of many is a prediction. A state's shares are as the DFT code divides it among the atoms, and another division would give other shares.", "zero_of_the_shifts": "The blank only adds HfO₂ to HfO₂, which should shift nothing, yet its vacuum step lies 0.41 ± 0.05 V from that of the stack with no layer, for an unknown cause. So the zero of these shifts is unsure by about that much, and those from the blank were mostly more negative than the measured ones.", "threshold_shift_of_all_cells_V": {"mean": -0.558, "standard_error": 0.078, "cells": 127, "mean_from_the_stack_with_no_layer": -0.146}, "r2SCAN": {"vacuum_step_hafnia_less_silica_eV": -2.783, "slab_gap_eV": 3.681, "highest_filled_state_shares": {"Si": 0.04, "O": 0.94, "Hf": 0.0, "Sc": 0.0, "Mg": 0.02}, "lowest_empty_state_shares": {"Si": 0.0, "O": 0.39, "Hf": 0.6, "Sc": 0.01, "Mg": 0.0}, "threshold_shift_V": 0.848, "largest_force_left_eV_per_angstrom": 0.064, "dopants": {"Mg": {"effective_coordination_number": 4.22, "oxygen_bond_angstrom": 2.03, "share_of_its_oxygens_on_Si": 0.61, "share_of_its_oxygens_on_Hf": 0.57}, "Sc": {"effective_coordination_number": 4.84, "oxygen_bond_angstrom": 2.078, "share_of_its_oxygens_on_Si": 0.62, "share_of_its_oxygens_on_Hf": 0.38}}, "Si_O_Si_bridges": 37, "oxygens_on_one_Si": 22, "O_O_bonds": 0}, "structure_from_the_learned_potentials": {"cell_angstrom": [10.5, 10.5, 29.0], "elements": "Si O Si Si Si O O Si O O Si O O O O O Si O Si O O O O Si O Si Si O O O O Si O O O Si Si Si O O O Si Si Si Si O Si O O O O O O Si O O Si O O O O O O O O O Si O O Si O O Hf Hf O O O O Hf O Hf O O O O O O O Hf O O O O Hf Hf O O O Hf Hf O O Hf Hf O O O Hf O O O O O O O Hf Hf O Hf O O O O O O O O Hf O Hf O Hf Hf O O Hf O Hf O Hf O Hf Hf O O Sc O Mg Sc O Sc O O Mg O O O O O Mg O O O O Mg Sc Mg Sc Mg O Sc", "tags": "000101000001100001110101011000110100001110110110101011000011010011101011212221211122111211212222122122212211221122212211112211121211211221221111111111111111111111111111111", "positions_angstrom": [[4.517, 4.554, 6.055], [3.075, 4.313, 6.748], [4.161, 9.939, 6.072], [6.92, 9.119, 11.954], [8.043, 7.101, 6.137], [4.291, 0.538, 10.058], [4.951, 3.144, 5.398], [3.866, 0.668, 8.553], [1.1, 3.578, 8.415], [8.564, 9.489, 8.503], [5.426, 1.963, 6.415], [10.493, 10.325, 10.453], [10.343, 2.966, 13.238], [9.339, 2.092, 8.143], [1.422, 2.11, 6.307], [8.844, 5.83, 5.541], [1.598, 0.598, 6.888], [7.348, 8.893, 13.472], [3.395, 1.686, 15.054], [7.921, 10.017, 11.042], [9.036, 8.365, 6.199], [5.827, 5.793, 12.121], [6.899, 2.22, 6.981], [8.429, 5.548, 16.468], [2.257, 0.732, 8.367], [6.45, 6.276, 10.732], [9.19, 9.472, 10.122], [7.51, 6.721, 7.635], [4.508, 1.939, 7.769], [8.569, 0.456, 6.246], [1.126, 6.626, 12.051], [10.059, 7.132, 12.064], [5.689, 4.797, 7.162], [3.43, 5.703, 13.07], [2.621, 10.382, 5.852], [6.006, 6.187, 7.934], [9.541, 4.578, 6.256], [8.461, 1.982, 6.762], [5.365, 9.691, 12.122], [5.494, 6.172, 9.455], [9.824, 7.87, 13.459], [9.264, 9.726, 7.036], [4.981, 5.891, 13.5], [2.106, 6.622, 13.359], [1.624, 3.633, 6.862], [8.204, 1.258, 13.721], [9.747, 1.598, 13.851], [5.227, 0.574, 5.6], [6.844, 7.791, 11.021], [0.638, 4.596, 5.997], [1.454, 5.823, 14.658], [5.017, 7.252, 7.213], [9.235, 5.676, 12.245], [4.513, 0.55, 11.642], [9.304, 4.631, 7.89], [4.519, 5.859, 5.064], [5.155, 7.275, 5.587], [0.322, 10.137, 7.081], [7.873, 6.847, 15.627], [3.094, 0.182, 12.352], [6.736, 7.377, 5.203], [4.822, 1.098, 14.42], [4.384, 8.617, 5.165], [4.37, 9.854, 7.711], [9.588, 7.919, 10.718], [9.683, 3.636, 10.359], [8.626, 4.435, 11.295], [8.979, 3.137, 5.74], [2.445, 8.146, 13.731], [10.008, 3.449, 8.775], [0.184, 0.288, 13.663], [7.781, 3.694, 12.452], [3.709, 2.869, 22.416], [1.88, 6.611, 19.824], [8.952, 1.458, 21.931], [3.711, 1.496, 23.89], [1.961, 3.986, 22.114], [5.39, 10.386, 18.182], [0.21, 2.872, 22.412], [3.967, 2.061, 16.542], [5.329, 1.127, 19.863], [2.293, 4.921, 18.904], [5.457, 1.458, 21.93], [3.706, 6.756, 23.861], [0.916, 4.342, 16.749], [0.313, 7.93, 20.157], [7.214, 2.619, 20.348], [1.964, 9.243, 22.102], [5.593, 6.688, 19.785], [1.812, 2.449, 18.302], [7.209, 4.317, 23.935], [2.413, 2.864, 14.568], [3.706, 4.314, 23.936], [0.212, 8.126, 22.382], [5.457, 5.464, 23.5], [8.958, 3.984, 22.119], [7.177, 0.122, 20.049], [3.715, 9.552, 23.92], [8.962, 0.202, 23.508], [0.69, 3.925, 14.822], [5.457, 3.984, 22.124], [0.211, 4.317, 23.929], [7.212, 8.123, 22.386], [3.649, 3.496, 18.212], [0.208, 6.756, 23.854], [5.455, 6.711, 21.908], [3.694, 2.507, 20.217], [9.016, 6.743, 19.73], [5.466, 9.241, 22.105], [1.961, 6.716, 21.904], [8.907, 3.032, 18.348], [1.948, 10.228, 17.786], [7.206, 1.498, 23.892], [0.213, 9.554, 23.92], [0.211, 1.498, 23.881], [8.894, 1.343, 19.741], [3.713, 8.124, 22.384], [7.206, 6.757, 23.863], [6.943, 3.937, 18.857], [3.723, 7.628, 20.102], [9.326, 5.689, 17.824], [3.912, 4.78, 16.704], [8.953, 6.713, 21.905], [7.216, 9.553, 23.926], [0.1, 5.427, 20.003], [5.076, 4.867, 19.177], [0.062, 0.105, 19.585], [1.961, 5.464, 23.493], [7.054, 4.798, 16.987], [7.206, 2.87, 22.417], [0.181, 2.586, 20.272], [7.267, 9.368, 18.401], [8.959, 5.464, 23.495], [2.054, 7.546, 17.954], [7.201, 7.971, 20.231], [5.464, 0.202, 23.509], [1.965, 1.46, 21.929], [0.31, 3.956, 18.636], [8.961, 9.241, 22.103], [1.964, 0.202, 23.506], [8.392, 0.552, 17.905], [1.854, 1.095, 19.75], [3.665, 9.122, 18.076], [5.622, 7.766, 18.068], [5.571, 2.506, 18.337], [6.561, 2.354, 13.461], [10.268, 9.198, 16.237], [5.539, 3.913, 16.001], [8.705, 8.665, 14.876], [8.922, 8.223, 18.36], [0.303, 9.017, 18.224], [3.571, 10.429, 19.815], [6.755, 2.306, 15.727], [2.269, 5.851, 16.634], [7.063, 9.482, 16.275], [5.092, 7.287, 14.31], [2.609, 0.264, 15.006], [5.379, 1.841, 12.007], [10.143, 1.918, 15.526], [1.17, 10.48, 11.953], [4.301, 9.181, 16.149], [7.646, 5.264, 10.314], [9.103, 4.63, 15.282], [7.405, 5.517, 19.934], [7.864, 5.223, 13.786], [5.737, 0.648, 16.265], [8.495, 2.059, 16.593], [0.835, 0.205, 15.739], [5.922, 7.833, 16.0], [5.822, 4.672, 14.258], [3.909, 9.351, 14.038]]}, "structure_after_r2SCAN": {"cell_angstrom": [10.5, 10.5, 29.0], "elements": "Si O Si Si Si O O Si O O Si O O O O O Si O Si O O O O Si O Si Si O O O O Si O O O Si Si Si O O O Si Si Si Si O Si O O O O O O Si O O Si O O O O O O O O O Si O O Si O O Hf Hf O O O O Hf O Hf O O O O O O O Hf O O O O Hf Hf O O O Hf Hf O O Hf Hf O O O Hf O O O O O O O Hf Hf O Hf O O O O O O O O Hf O Hf O Hf Hf O O Hf O Hf O Hf O Hf Hf O O Sc O Mg Sc O Sc O O Mg O O O O O Mg O O O O Mg Sc Mg Sc Mg O Sc", "tags": "000101000001100001110101011000110100001110110110101011000011010011101011212221211122111211212222122122212211221122212211112211121211211221221111111111111111111111111111111", "positions_angstrom": [[4.517, 4.554, 6.055], [3.075, 4.313, 6.748], [4.161, 9.939, 6.072], [6.902, 9.255, 11.826], [8.043, 7.101, 6.137], [4.353, 0.503, 10.028], [4.951, 3.144, 5.398], [3.866, 0.668, 8.553], [1.1, 3.578, 8.415], [8.564, 9.489, 8.503], [5.426, 1.963, 6.415], [10.519, 10.359, 10.391], [10.324, 3.109, 13.028], [9.339, 2.092, 8.143], [1.422, 2.11, 6.307], [8.844, 5.83, 5.541], [1.598, 0.598, 6.888], [7.384, 8.774, 13.269], [3.374, 1.868, 14.882], [7.942, 10.174, 10.997], [9.036, 8.365, 6.199], [6.159, 6.124, 12.201], [6.899, 2.22, 6.981], [8.406, 5.686, 16.256], [2.257, 0.732, 8.367], [6.539, 6.485, 10.658], [9.183, 9.557, 10.083], [7.51, 6.721, 7.635], [4.508, 1.939, 7.769], [8.569, 0.456, 6.246], [1.176, 6.798, 11.788], [10.109, 7.251, 11.982], [5.689, 4.797, 7.162], [3.546, 5.914, 12.657], [2.621, 10.382, 5.852], [6.006, 6.187, 7.934], [9.541, 4.578, 6.256], [8.461, 1.982, 6.762], [5.431, 9.953, 12.186], [5.527, 6.106, 9.475], [9.97, 7.993, 13.39], [9.264, 9.726, 7.036], [5.002, 5.998, 13.363], [2.201, 6.774, 13.051], [1.624, 3.633, 6.862], [8.172, 1.38, 13.502], [9.704, 1.758, 13.645], [5.227, 0.574, 5.6], [6.628, 8.078, 10.732], [0.638, 4.596, 5.997], [1.59, 5.935, 14.343], [5.017, 7.252, 7.213], [9.368, 5.77, 12.23], [4.525, 0.739, 11.593], [9.304, 4.631, 7.89], [4.519, 5.859, 5.064], [5.155, 7.275, 5.587], [0.322, 10.137, 7.081], [7.855, 7.005, 15.454], [3.098, 0.361, 12.278], [6.736, 7.377, 5.203], [4.789, 1.285, 14.231], [4.384, 8.617, 5.165], [4.37, 9.854, 7.711], [9.478, 8.004, 10.697], [9.678, 3.692, 10.338], [8.696, 4.594, 11.244], [8.979, 3.137, 5.74], [2.493, 8.298, 13.462], [10.008, 3.449, 8.775], [0.166, 0.449, 13.513], [7.762, 3.883, 12.341], [3.734, 3.062, 22.196], [1.897, 6.809, 19.595], [8.977, 1.651, 21.711], [3.736, 1.69, 23.67], [1.987, 4.18, 21.894], [5.439, 10.602, 17.974], [0.235, 3.065, 22.191], [3.997, 2.292, 16.335], [5.381, 1.351, 19.637], [2.295, 5.087, 18.748], [5.483, 1.651, 21.71], [3.732, 6.949, 23.641], [0.917, 4.58, 16.514], [0.332, 8.124, 19.943], [7.235, 2.821, 20.131], [1.989, 9.436, 21.882], [5.607, 6.886, 19.576], [1.815, 2.638, 18.063], [7.235, 4.51, 23.714], [2.351, 3.004, 14.393], [3.731, 4.507, 23.716], [0.238, 8.32, 22.162], [5.483, 5.658, 23.28], [8.983, 4.177, 21.899], [7.216, 0.326, 19.838], [3.74, 9.746, 23.7], [8.987, 0.395, 23.288], [0.651, 4.124, 14.58], [5.482, 4.178, 21.904], [0.237, 4.51, 23.709], [7.237, 8.316, 22.166], [3.65, 3.712, 18.02], [0.234, 6.95, 23.634], [5.48, 6.905, 21.688], [3.71, 2.702, 20.004], [9.03, 6.926, 19.509], [5.492, 9.434, 21.885], [1.987, 6.909, 21.684], [8.922, 3.2, 18.137], [1.98, 10.424, 17.669], [7.232, 1.692, 23.672], [0.239, 9.747, 23.7], [0.236, 1.691, 23.661], [8.939, 1.54, 19.535], [3.739, 8.317, 22.164], [7.232, 6.95, 23.643], [6.971, 4.151, 18.647], [3.742, 7.843, 19.891], [9.273, 5.833, 17.629], [3.928, 4.983, 16.531], [8.979, 6.906, 21.685], [7.241, 9.746, 23.705], [0.113, 5.632, 19.766], [5.096, 5.073, 18.987], [0.096, 0.297, 19.438], [1.986, 5.658, 23.273], [7.038, 4.913, 16.741], [7.232, 3.063, 22.197], [0.21, 2.794, 20.054], [7.305, 9.558, 18.204], [8.984, 5.657, 23.275], [2.093, 7.733, 17.738], [7.219, 8.18, 20.016], [5.49, 0.395, 23.289], [1.99, 1.653, 21.709], [0.326, 4.159, 18.401], [8.987, 9.435, 21.883], [1.99, 0.396, 23.286], [8.504, 0.687, 17.715], [1.892, 1.288, 19.523], [3.699, 9.321, 17.914], [5.645, 7.971, 17.874], [5.596, 2.739, 18.129], [6.536, 2.551, 13.29], [10.287, 9.405, 16.059], [5.499, 3.972, 15.834], [8.74, 8.802, 14.704], [8.945, 8.39, 18.141], [0.312, 9.234, 18.04], [3.635, 10.638, 19.621], [6.766, 2.412, 15.538], [2.311, 6.057, 16.338], [7.104, 9.651, 16.067], [5.001, 7.292, 14.314], [2.608, 0.431, 14.906], [5.318, 2.096, 11.836], [10.088, 2.114, 15.313], [1.201, 10.546, 11.862], [4.345, 9.394, 15.973], [7.814, 5.558, 10.289], [9.098, 4.818, 15.059], [7.408, 5.724, 19.739], [7.78, 5.492, 13.59], [5.739, 0.764, 16.029], [8.484, 2.2, 16.414], [0.797, 0.435, 15.531], [5.951, 7.992, 15.835], [5.686, 4.659, 14.048], [3.881, 9.545, 13.902]]}, "run_times": ["melt and quench of 2 cells with the learned potential PET-MAD, 64 runs (171 atoms): 2,186 to 6,576 s each on 4 vCPUs (AMD EPYC, Intel Xeon).", "r²SCAN relaxation, 127 runs (171 atoms): 106 to 808 s each on 16 vCPUs (AMD EPYC, Intel Xeon).", "HSE06 single point, 4 runs (171 atoms): 643 to 748 s each on 16 vCPUs (AMD EPYC)."]}